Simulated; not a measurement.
{"formula": "CsK2Mg2F7", "space_group": "I4/mmm", "property": "orbital make-up of the electronic states", "method": {"name": "r²SCAN, with Löwdin's projections of the states", "program": "our DFT code", "known_error": "In our tests on 61 crystals, our DFT code and VASP agreed within 0.05 eV on a centre and 1 point on a share nine times in ten, but another choice of orbitals often changes a share by 10 to 60% of itself, and typically moves a centre by 0.1 eV, or by 0.3 for an early metal's d and 0.7 for a metal's p."}, "notes": ["Our DFT code projects the states on free atoms' orbitals, made orthogonal by Löwdin's method, and our own script averages over energy, so counts and shares are approximate.", "A shell's centre is the mean energy of the middle 80% of its filled states, over all its element's atoms, and its marks are the means around their 10% and 90% points. Its count includes its share of the bonds, so a formally empty shell has one too.", "What a shell has below the lowest energy that is counted, as in the 2s bands of N, O and F, is left out, so its count can be short.", "Energies are from the valence-band top, and states are counted down to −12 eV, or −17 for Cs 5p and K 3p. A shell may have gaps between its marks, so its centre is a mean and needn't be a level. Weight in a distant band can pull a mark far out, and the centre too.", "The shares of the highest filled and the lowest empty state are means over any states that are degenerate with them. Those within 0.3 eV can differ, since a flatter band nearby can outweigh that state.", "The empty d shell of Cs isn't projected on, so the other atoms' shares take in part of that weight.", "These states are calculated without spin–orbit coupling, which would split Cs 5p.", "The remaining notes are on the crystal's structure and ground state.", "The gap of a halide in r²SCAN is typically 25 to 35% too narrow, by our tests."], "caution": "Some of these results are doubtful; see the notes after them.", "structure": {"cell": {"a": 4.071, "c": 21.536}, "sites": [["Cs", "2a", 0, 0, 0], ["K", "4e", 0, 0, 0.1877], ["Mg", "4e", 0, 0, 0.4002], ["F", "2b", 0, 0, 0.5], ["F", "4e", 0, 0, 0.3088], ["F", "8g", 0, 0.5, 0.1011]], "relaxed_in": "r²SCAN", "starting_structure": "a calculated one, made by putting other elements into a structure from the Materials Project or the Crystallography Open Database and relaxing it with the learned potential PET-OMat"}, "values": {"filled_shells": {"Cs 5p": {"electrons_per_atom": 5.9, "centre_eV": -3.82, "lower_mark_eV": -4.6, "upper_mark_eV": -0.7}, "K 3p": {"electrons_per_atom": 6.0, "centre_eV": -9.59, "lower_mark_eV": -9.7, "upper_mark_eV": -9.5}, "F 2p": {"electrons_per_atom": 5.8, "centre_eV": -1.1, "lower_mark_eV": -2.7, "upper_mark_eV": -0.2}}, "shares_within_0.3_eV_of_the_valence_band_top_percent": {"F 2p": 94, "the rest": 6}, "shares_within_0.3_eV_of_the_conduction_band_bottom_percent": {"F 2p": 2, "the rest": 98}, "shares_of_the_highest_filled_state_percent": {"F 2p": 79, "the rest": 21}, "shares_of_the_lowest_empty_state_percent": {"F 2p": 1, "the rest": 99}}, "ground_state": {"method": "r²SCAN", "program": "our DFT code", "energy_above_hull_meV_per_atom": 42, "magnetic_order": "none"}, "notes_on_the_results": {"notes": ["The highest energy at which Cs 5p holds most of the states is −3.63 eV, with no empty range between that and the next filled states. The highest energy at which K 3p holds most of the states is −9.48 eV, and the next band begins 4.50 eV above that.", "The rest of the states lies in shells that aren't named, such as most elements' outer s, or in no orbital, as between the atoms. At the conduction-band bottom it is so large that the named shells are a poor description. Most metals' empty p shells aren't projected on, so their neighbours' counts and shares take in part of that weight."]}, "run_times": {"this_property": ["Our DFT code, r²SCAN single point with density of states (12 atoms, 7×7×7 k-mesh, 14×14×14 k-mesh for the density of states): 20 s on 16 vCPUs (Intel Xeon)."]}}